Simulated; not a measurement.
{"formula": "Cs2W3O9(TeO3)", "space_group": "P6_3", "property": "the electronic and static permittivities, Born charges and optical vibrations at Γ", "method": {"name": "the dielectric response, starting from the crystal as relaxed in HSE06", "program": "our DFT code", "run_in": "HSE06", "by_quantity": ["birefringence: HSE06, of the electrons alone, at long wavelengths; in size", "refractive index: HSE06, of the electrons alone, at long wavelengths"], "in_general": "Perturbation theory gives the electronic permittivity and, except in most magnets, the Born charges. Where it can't take the ground state's functional, another stands in. Harmonic vibrations give the ions' part. Against measurements, r²SCAN's electronic permittivity was typically 5% off (HSE06's 2%), at worst 31% high or 66% low, and the top frequency 3%. Across 120 crystals, r²SCAN's static permittivity was typically 4% off below 20, and 21% above. Our DFT code gives the electrons' response and force constants. A repeat uses VASP. Our own scripts take slopes where runs give only forces or Berry phases, impose symmetry and sum rules, find the modes, and apply Gonze and Lee's formulas.", "caveats": ["Our DFT code calculated the response to a field and the vibrations at Γ by perturbation theory in HSE06, for the relaxed crystal. The force constants come from a coarser k-mesh than usual, and are corrected by the change that r²SCAN shows between the two. The field's k-mesh was a little too coarse. So the response is corrected by two thirds of the change that r²SCAN shows from that mesh to a converged one, since HSE06's electronic permittivity changed by about that share in our tests.", "Those differ slightly, which adds to the error of any difference between the runs, and can by itself fail a check."]}, "structure": {"cell": {"a": 7.324, "c": 12.792}, "sites": [["Cs", "2b", "1/3", "2/3", 0], ["Cs", "2b", "1/3", "2/3", 0.3676], ["W", "6c", 0.1466, 0.338, 0.6699], ["Te", "2a", 0, 0, 0.4394], ["O", "6c", 0.0903, 0.5483, 0.6344], ["O", "6c", 0.1212, 0.2471, 0.1765], ["O", "6c", 0.1287, 0.8675, 0.5081], ["O", "6c", 0.1903, 0.3844, 0.8026]], "relaxed_in": "HSE06", "starting_structure": "a measured one from the Crystallography Open Database"}, "values": {"electronic_permittivity": 3.75, "static_permittivity": 20.9, "refractive_index": 1.937, "birefringence": 0.146, "lowest_optical_vibration_at_Γ_in_cm⁻¹": 23, "highest_vibration_at_Γ_without_the_longitudinal_shift_in_cm⁻¹": 998, "highest_vibration_at_Γ_with_the_longitudinal_shift_in_cm⁻¹": 998}, "notes_on_the_results": {"notes": ["Our DFT code calculated the response to a field and the vibrations at Γ by perturbation theory in HSE06, for the relaxed crystal. The force constants come from a coarser k-mesh than usual, and are corrected by the change that r²SCAN shows between the two. The field's k-mesh was a little too coarse. So the response is corrected by two thirds of the change that r²SCAN shows from that mesh to a converged one, since HSE06's electronic permittivity changed by about that share in our tests. Uncorrected, its mean is 3.70.", "Electronic permittivity ε∞, with the ions held: 3.94 in the plane of a and b and 3.38 along c, with a mean of 3.75. Well below the gap and above the vibrations, the mean gives a refractive index of 1.937, and the birefringence is 0.146, with the lower index for a field along c.", "Born charges in e, as means over directions, with their range over an element's sites: Cs +1.41 to +1.48, W +7.36, Te +3.46, O −2.90 to −1.79.", "Static permittivity, with the ions free and the cell held: 26.4 in the plane of a and b and 9.88 along c, with a mean of 20.9. Of the 17.1 that the ions add to the mean, 3.11 comes from the vibration at 181 cm⁻¹ (kinetic energy 60% O and 36% W), 2.66 from that at 94 cm⁻¹ (46% W, 33% Te and 18% O) and 2.30 from that at 140 cm⁻¹ (50% W, 36% O and 13% Te). The lowest vibration that adds 0.1 or more is at 43 cm⁻¹ (85% Cs and 11% W), and adds 1.12. The polar vibrations' mean frequency, weighted by what each adds and taken over inverse squares, is 96 cm⁻¹.", "Optical vibrations at Γ, without the longitudinal shift, run from 23 to 998 cm⁻¹, and number 105. The lowest one's kinetic energy is 43% Cs, 36% W and 13% O, and the highest one's 98% O. With the field that a long polar wave brings, the polar vibrations reach 997 cm⁻¹ at most, so the highest frequency is still the 998 of one that isn't polar."]}, "run_times": {"this_calculation": ["Our DFT code, HSE06 DFPT Γ-point phonons with their ground state (36 atoms, 18 k-points): 31 min on 32 vCPUs (AMD EPYC).", "Our DFT code, r²SCAN DFPT Γ-point phonons with their ground state, 2 runs (36 atoms): 2.1 min (18 k-points) and 2.9 min (32 k-points) on 16 vCPUs (AMD EPYC).", "Our DFT code, HSE06 single point (36 atoms, 2×2×2 k-mesh): 25 s on 16 vCPUs (AMD EPYC).", "Our DFT code, HSE06 DFPT permittivity and Born charges with their ground state (36 atoms, 2×2×2 k-mesh): 12 min on 32 vCPUs (AMD EPYC).", "Our DFT code, r²SCAN DFPT permittivity and Born charges with their ground state (36 atoms, 2×2×2 k-mesh): 91 s on 16 vCPUs (AMD EPYC).", "Our DFT code, r²SCAN DFPT permittivity and Born charges with their ground state (36 atoms, 32 k-points, 32-point k-mesh for the density and further k-points of its own for the field's response): 69 s on 16 vCPUs (AMD EPYC).", "Together these used 25 vCPU-hours."]}}